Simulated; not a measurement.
{"formula": "C2H14CuF8N2O4V2", "space_group": "P-1", "property": "lattice thermal conductivity", "of": {"temperature_K": 300}, "method": {"name": "the phonons' Boltzmann equation with three-phonon, four-phonon and isotope scattering but none by spins, and wave-like tunnelling between branches, on forces from r²SCAN+U+rVV10", "program": "The DFT code, phono3py 4.13 and FourPhonon 1.3, with our own scripts for the force constants", "known_error": "In our tests near 300 K, some in PBEsol, crystals that were too anharmonic for this method or had imaginary modes came out at 0.3 to 4 times the measured value."}, "notes": ["The forces are those of the ferrimagnetic state that was calculated, at 0 K. Heat that the spins carry is left out, and so is their scattering of phonons. That scattering would lower the lattice's part, above all where the spins are disordered. In our test at 300 K, MnF₂, MnO and MnTe, and NiO and Fe₂O₃ with a U, came out at 0.7 to 1.4 times their measured conductivities, but Cr₂O₃ at 3.4 times.", "An element's sites are numbered in the order in which the structure lists them.", "Wavevectors q are in the reciprocal axes of the conventional cell.", "The remaining notes are on the crystal's structure and ground state.", "r²SCAN binds monovalent Cu in oxides too weakly against divalent Cu and the metal, by about 0.1 eV for each Cu atom in our test against measurement. So it makes Cu₂O unstable against CuO and Cu, though the real one is stable.", "r²SCAN+U+rVV10 can choose the wrong magnetic order, or give one to a crystal that really has none."], "caution": "Some of these results are doubtful; see the notes after them.", "values": {"conductivity_W_per_m_K": null}, "structure": {"cell": {"a": 6.631, "b": 6.742, "c": 7.341, "alpha": 82.57, "beta": 67.08, "gamma": 72.39}, "sites": [["N", "2i", 0.0937, 0.4704, 0.2268], ["H", "2i", 0.0317, 0.4069, 0.7974], ["H", "2i", 0.1222, 0.6508, 0.5216], ["H", "2i", 0.1219, 0.3485, 0.1419], ["H", "2i", 0.1664, 0.2799, 0.4547], ["H", "2i", 0.2441, 0.5117, 0.1815], ["H", "2i", 0.2516, 0.8373, 0.6712], ["H", "2i", 0.3164, 0.6766, 0.8288], ["Cu", "1a", 0, 0, 0], ["V", "2i", 0.4491, 0.85, 0.2026], ["C", "2i", 0.0262, 0.407, 0.4384], ["O", "2i", 0.1878, 0.7825, 0.8082], ["O", "2i", 0.3592, 0.884, 0.4368], ["F", "2i", 0.1557, 0.8816, 0.1819], ["F", "2i", 0.2262, 0.2189, 0.8688], ["F", "2i", 0.4469, 0.1362, 0.1156], ["F", "2i", 0.492, 0.5603, 0.179]], "relaxed_in": "r²SCAN+U+rVV10 (U = 1 eV on V)", "starting_structure": "a measured one from the Crystallography Open Database"}, "ground_state": {"method": "r²SCAN+U+rVV10", "program": "dft", "energy_above_hull_meV_per_atom": 83, "magnetic_order": "ferrimagnetic", "kind_of_order_is_decided_in_this_method": false}, "notes_on_the_results": {"notes": ["The conductivity isn't settled, since at 300 K the calculated widths of its phonons are on average 35.5% of their frequencies, counting none as over 100%, and we trust this perturbation theory only up to 8%. Without four-phonon scattering, whose calculated rates are unsure once they are so high, the mean width would be 8.1%. The fitted force constants give no imaginary phonon.", "Much of the heat would pass by tunnelling between modes, which this method overestimates in a crystal of weakly bound layers, chains or molecules. The solution itself came to 1.90 W/(m K), as a mean over directions. That and the figures below may be far off, and count as no values. In our tests, crystals that were too anharmonic mostly came out at 0.4 to 0.9 times their measured conductivities, but CuI at 4 times. The force constants were fitted to the forces in 142 randomly displaced supercells, with Born charges found by perturbation theory with PBEsol+U, on the crystal as relaxed in that, with a U of 7 eV on Cu and 2.4 eV on V.", "By direction, the solution came to 2.70 W/(m K) along a, 1.51 along b and 1.41 along c, and its principal values are 1.19, 1.58 and 2.93. The lowest lies 26° from c. The lowest isn't settled, since much of it is tunnelling between modes, which this method overestimates across weakly bound layers or chains. The middle principal value, 1.58, may be too high, since 93% of it is tunnelling between modes, which this method overestimates across weakly bound chains or molecules.", "The heat capacity is 2.43 MJ/(m³ K). In displacements as large as classical thermal motion's, the cubic forces are 16% of the harmonic ones. The strongest bonds set that figure, which says little of a loosely held atom. Over all the modes, most of which carry little heat, the phonons' widths are on average 35.5% of their frequencies, and would be 8.1% without four-phonon scattering. Four-phonon collisions make 48% of the scattering of those that carry the heat.", "Half of the heat is carried by phonons below 190 cm⁻¹, and nine tenths below 521, in a spectrum that reaches 3466 and whose widest gap runs from 1671 to 3063. Half is carried by free paths of over 0.35 nm, in modes that hold 6.0% of the heat capacity. Half is carried by phonons that are faster than 1.3 km/s, and half by those that live longer than 0.29 ps. These medians follow whichever modes still carry the heat, so more scattering can raise them.", "By frequency, in steps of 100 cm⁻¹ from zero, the shares of the heat are 30, 22, 17, 6, 11 and 11%, with 3% above 600. By branch, counted from the lowest at each wavevector, the first 6 carry 3, 18, 5, 1, 2 and 1%, and the other 93 together 70%.", "These are the 8 modes with the largest shares of the heat on this mesh of 175 wavevectors, each with its number of equivalent wavevectors, its frequency, speed and lifetime, and their joint share: branch 2 at q = (0, 1/5, 1/5), ×2, 41 cm⁻¹, 2.6 km/s, 2.4 ps, 3.7%; branch 2 at q = (1/7, 1/5, 0), ×2, 30 cm⁻¹, 2.8 km/s, 1.7 ps, 3.6%; branch 3 at q = (1/7, 0, 0), ×2, 46 cm⁻¹, 5.6 km/s, 0.39 ps, 2.6%; branch 2 at q = (0, 0, 1/5), ×2, 25 cm⁻¹, 2.4 km/s, 1.7 ps, 2.6%; branch 2 at q = (1/7, 0, 0), ×2, 26 cm⁻¹, 3.3 km/s, 0.82 ps, 1.9%; branch 2 at q = (0, 1/5, 0), ×2, 28 cm⁻¹, 3.5 km/s, 0.46 ps, 1.6%; branch 3 at q = (0, 1/5, 0), ×2, 52 cm⁻¹, 5.1 km/s, 0.14 ps, 1.1%; branch 2 at q = (0, 1/5, −2/5), ×2, 53 cm⁻¹, 3.0 km/s, 0.43 ps, 0.7%. The modes nearest Γ also stand for the longer waves that the mesh misses, so their shares, and those of the lowest frequencies, depend on the mesh. The four-phonon rates are sampled at random, so the lifetime and share of a mode that is scattered mostly that way can be far off.", "It would be 29% higher without four-phonon scattering, the same with one isotope of each element, and the same by relaxation times, which treat every collision as resisting the flow. Tunnelling between modes gives 94% of it, or 1.8 W/(m K), which is left out of the shares of the heat above. In grains of 100 nm, whose walls scatter every phonon, it is 1.90 W/(m K), or 100% as much. That includes 1.8 W/(m K) of tunnelling, which was calculated again with the walls' scattering added to the modes' widths. Of the heat in those grains, tunnelling aside, half is carried below 194 cm⁻¹ and nine tenths below 521, and the lowest three branches carry 26%. Tunnelling isn't calculated again for the mean values without four-phonon scattering and with one isotope of each element, but is held at 1.8 W/(m K).", "By the fitted force constants, the lowest optical mode at Γ is 82 cm⁻¹, with 49% of its kinetic energy on H (23% on H2 and 23% on H4) and 42% on C; and the lowest mode of the waves that double the cell, at q = (0, 0, 1/2), is 32 cm⁻¹, with 36% of its kinetic energy on F, 24% on V, 14% on Cu and 12% on O. Under 40 cm⁻¹ the fit can be off by tens of cm⁻¹, and can hide a weak instability. A mode can be low because its atoms are heavy, so these shares needn't show which atom is held most loosely.", "At 300 K its phonons are strongly damped. Heat then also shifts their frequencies, which is left out, and can change the value by a third or more. The widths and the four-phonon share may be too high, and the conductivity too low, since the crystal has stiff bonds, with phonons up to 3466 cm⁻¹, and where such bonds swing, as in a molecular ion, this method can overstate four-phonon scattering. Hydrogen's zero-point motion is large, and its effect on the force constants is left out. In our test, r²SCAN gave LiH 1.5 times its measured conductivity, and NaH 3 times a pressed pellet's.", "In its harmonic spectrum, by frozen waves, a mode at Γ or on the zone's boundary is too soft, beside the calculation's noise, to be sure of its frequency or that it's real.", "The remaining notes are on the crystal's structure and ground state.", "The magnetic order is undecided, since the lowest states are too close to rank with confidence.", "The crystal has moments on Cu, which has no U, and in our tests on such compounds the gap in r²SCAN+U+rVV10 was typically a third of HSE06's."]}, "run_times": {"this_property": ["Drawing of randomly displaced supercells: 8 s on 4 vCPUs (AMD EPYC).", "r²SCAN+U+rVV10 single point, 146 runs (spin-polarised): from 15 s (99 atoms, 9 k-points) to 4.9 min (165 atoms, 18 k-points) on 16 vCPUs, summing to 2.9 h.", "PBEsol+U single point, 2 runs (33 atoms, 36 k-points, spin-polarised): 11 to 14 s each on 16 vCPUs (Intel Xeon).", "PBEsol+U search for the lowest filling of the orbitals (33 atoms, 12 k-points, spin-polarised, light settings): 44 s on 4 vCPUs (Intel Xeon).", "PBEsol+U relaxation, 2 runs (33 atoms, spin-polarised): 32 s (36 k-points, 12 steps) and 43 s (140 k-points, 2 steps) on 16 vCPUs (Intel Xeon).", "PBEsol+U single point with band energies, 2 runs (33 atoms, 140 k-points, spin-polarised): 46 s (bands at 44 k-points) and 91 s (bands at 157 k-points) on 16 vCPUs (Intel Xeon).", "PBEsol+U DFPT permittivity and Born charges with their ground state (33 atoms, 80 k-points, further k-points of its own for the field's response, spin-polarised): 3.9 min on 16 vCPUs (Intel Xeon).", "phono3py and FourPhonon, phonon Boltzmann transport with three-phonon scattering and randomly sampled four-phonon processes, after a fit of force constants to given forces (33 atoms, 175 three-phonon q-points): 33 min on 32 vCPUs (Intel Xeon).", "Together these used 65 vCPU-hours."]}}